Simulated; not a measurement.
{"formula": "C26H38Cl2N2O4Ru2", "space_group": "P-1", "property": "Bader charges", "method": {"name": "r²SCAN+rVV10, with Bader's analysis of the density", "program": "our DFT code", "known_error": "In our tests on over 100 crystals, our DFT code's and VASP's mean charges of an element differed by 0.01 e in the median, and by about 0.3 e at most, in perchlorates, where our DFT code's match a calculation with all the electrons."}, "notes": ["Sites are numbered by element in the order of the structure's list, and are given only where an element's atoms differ by 0.05 e or more.", "A Bader charge is not an oxidation state: in a salt it's usually smaller, and in an alloy it also counts how the atoms share the space.", "Our own script averages the atoms' charges, and gives any maximum of the density on a bond between two like atoms of a non-metal or metalloid to those atoms.", "The remaining notes are on the crystal's structure and ground state.", "In a crystal of molecules, the gap in r²SCAN+rVV10 was typically 35 to 45% narrower than by G₀W₀ in our tests."], "structure": {"cell": {"a": 8.332, "b": 9.388, "c": 10.225, "alpha": 71.55, "beta": 71.08, "gamma": 64.92}, "sites": [["N", "2i", 0.0521, 0.4818, 0.0492], ["H", "2i", 0.0374, 0.4615, 0.3547], ["H", "2i", 0.043, 0.0898, 0.315], ["H", "2i", 0.1115, 0.9821, 0.0854], ["H", "2i", 0.1199, 0.1241, 0.4413], ["H", "2i", 0.194, 0.029, 0.8111], ["H", "2i", 0.2133, 0.9322, 0.3988], ["H", "2i", 0.253, 0.5306, 0.5396], ["H", "2i", 0.2393, 0.4981, 0.7229], ["H", "2i", 0.3044, 0.2915, 0.4348], ["H", "2i", 0.3488, 0.4714, 0.2439], ["H", "2i", 0.3561, 0.0424, 0.1547], ["H", "2i", 0.3715, 0.1979, 0.732], ["H", "2i", 0.3778, 0.0949, 0.5366], ["H", "2i", 0.423, 0.0927, 0.2774], ["H", "2i", 0.4515, 0.4329, 0.6065], ["H", "2i", 0.4303, 0.8262, -0.0075], ["H", "2i", 0.4967, 0.7555, 0.1563], ["H", "2i", 0.4709, 0.3835, 0.9407], ["H", "2i", 0.521, 0.21, 0.4741], ["Ru", "2i", 0.0671, 0.6812, 0.0863], ["C", "2i", 0.0523, 0.5771, 0.3063], ["C", "2i", 0.0777, 0.1367, 0.7885], ["C", "2i", 0.0971, 0.8702, 0.1502], ["C", "2i", 0.1052, 0.2829, 0.7077], ["C", "2i", 0.1396, 0.3263, 0.0836], ["C", "2i", 0.1618, 0.0615, 0.3554], ["C", "2i", 0.2306, 0.5814, 0.2429], ["C", "2i", 0.2537, 0.7279, 0.1635], ["C", "2i", 0.2962, 0.2827, 0.6512], ["C", "2i", 0.3076, 0.1092, 0.2385], ["C", "2i", 0.3093, 0.4457, 0.6294], ["C", "2i", 0.3805, 0.2153, 0.5164], ["C", "2i", 0.438, 0.7316, 0.0876], ["O", "2i", 0.1359, 0.2226, 0.0299], ["O", "2i", 0.2408, 0.2796, 0.1784], ["Cl", "2i", 0.2633, 0.7048, 0.8504]], "relaxed_in": "r²SCAN+rVV10", "starting_structure": "a measured one from the Crystallography Open Database"}, "values": {"mean_charges_e": {"N": -0.89, "H": 0.05, "Ru": 1.11, "C": 0.15, "O": -1.18, "Cl": -0.64}, "charges_of_unlike_sites_e": {"H1": 0.09, "H2": 0.05, "H3": 0.13, "H4": 0.01, "H5": 0.11, "H6": 0.02, "H7": -0.01, "H8": 0.06, "H9": 0.01, "H10": 0.12, "H11": 0.05, "H12": 0.0, "H13": 0.0, "H14": 0.04, "H15": 0.01, "H16": 0.03, "H17": 0.02, "H18": 0.08, "H19": 0.03, "C1": -0.11, "C2": -0.12, "C3": -0.12, "C4": -0.08, "C5": 2.09, "C6": -0.02, "C7": -0.13, "C8": -0.06, "C9": 0.09, "C10": 0.45, "C11": -0.03, "C12": -0.02, "C13": 0.0}, "mean_basin_volumes_Å3": {"N": 10.9, "H": 6.6, "Ru": 13.7, "C": 8.9, "O": 13.4, "Cl": 32.8}}, "ground_state": {"method": "r²SCAN+rVV10", "program": "our DFT code", "energy_above_hull_meV_per_atom": 161, "magnetic_order": "none"}, "notes_on_the_results": {"notes": ["The basins leave out 3% of the cell, where the density is under 0.001 electrons per bohr³."]}, "run_times": {"this_property": ["Our DFT code, r²SCAN+rVV10 single point with Bader charges (74 atoms, 60 k-points): 56 s on 16 vCPUs (AMD EPYC)."]}}